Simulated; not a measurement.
{"step": "Al(iPr-amd)Cl* → Al(iPr-amd)* + Cl*", "abbreviations": {"iPr-amd": "N,N'-diisopropylacetamidinate, C8H17N2"}, "face": "NiAl(100)", "about": "Part of a network of reactions for the thermal atomic layer deposition of NiAl on itself. The slab was cut from the crystal at rev-vdW-DF2's lattice (a = 2.881 Å), and is 8.6 Å thick, with its lowest 57% of atoms held and Al outermost. In rev-vdW-DF2 its surface energy is 26% above that of the lowest face that was tried, (110), at chemical potentials midway between those of the film's equilibria with its two neighbouring solids. In rev-vdW-DF2's tests of this slab with Cl, CO and an adatom, a finer k-mesh than the energies' moved an energy of adsorption by up to 0.02 eV (1.4%), a wider cell (where the site was the same) by 0.007 eV (0.4%), and more held layers by 0.03 eV (1.9%), where the percentages are of those energies' mean size.", "method": "Plane-wave PAW DFT in our DFT code. rev-vdW-DF2 made the structures and vibrations, from starts that learned potentials proposed, and r²SCAN+rVV10, optB88-vdW and RPBE are single points on those structures. optB88-vdW is close kin to rev-vdW-DF2, so their agreement shows little, and RPBE has no dispersion, so it binds large fragments too weakly. A star marks what is adsorbed. Each fragment is alone in its cell on a clean face, where a film that grows is crowded and rough. Energies are electronic, with no zero-point energy unless they say so. The slab is Al72Ni54, with its lowest 72 atoms held, in a cell of 1.49 nm² by 27.5 Å, with a dipole correction. Its k-mesh is 2×2 shifted for structures and 3×3 shifted for energies, which are extrapolated from a Gaussian smearing of 0.2 eV. Each energy had a search for lower electronic states. rev-vdW-DF2's also tested for a magnet, and the other methods have spin only where it found one. Wavenumbers are with the slab held still, so by the reduced mass the stretch of a bond to one of its atoms is too low, by up to about half where that atom is much the lighter. Reactants and products are each at their lowest found, and apart, from runs that aren't among those timed here. Atoms count as bonded within 1.22 times the sum of their covalent radii plus 0.1 Å, and hollows of different stacking aren't told apart.", "search": "The learned potential PET-MAD began 18 scans and 40 guesses with the bonds half made, and refined the lowest, which it also tried at 24 other places. Another learned potential climbed from 32 copies of the lowest tops. DFT tried 3 of the lowest paths, and a lower one may exist. Moves between sites and conformers are taken to be faster than the step. One calculator jumped between all these structures, which is the likely cause of any warning on its trajectory's energy.", "known_errors": ["Against 15 barriers of small molecules on Ru, Rh, Ir and NiAl, derived from measurements (three are those of functionals that match molecular beams, one of them RPBE), the mean absolute error was 0.41 eV (46% of the mean size) in rev-vdW-DF2, 0.50 (55%) in r²SCAN+rVV10, 0.35 (39%) in optB88-vdW and 0.16 (18%) in RPBE. On average rev-vdW-DF2 put the 7 from the gas 0.56 eV (77%) too low, the 5 splittings on the surface 0.29 eV (31%) too low and the 3 recombinations 0.28 eV (22%) too high. In rev-vdW-DF2, 29 differences between them of over 0.2 eV (0.87 on average) were 58% off, and 86% had the right sign. So rev-vdW-DF2 missed our pass mark (0.2 eV and 25%, with differences under 50% off and 85% right in sign). RPBE met it. Trends between faces are barely tested. No measured case had a halogen, a precursor or a large ligand, or was on Mo or a silicide.", "In all 26 whole reactions that were checked against tabulated enthalpies (of metal halides, carbonyls and RuO₄), all four methods put the way from the gaseous precursor to the film too far uphill, by a mean 1.6 to 1.9 eV a molecule (47% to 57% of the mean size). Their spread doesn't show this error, and how it's shared among the steps is unknown.", "A random 162 steps were searched again on PET-MAD alone, about three times as hard and from another seed. In rev-vdW-DF2 its top was over 0.1 eV lower (about 14% of a typical barrier) in 24, and that much higher in 11. Only 10 of the lower ones were converged saddles that lead to the products, and those were at most 0.5 eV lower.", "As a test of the program alone, VASP made r²SCAN+rVV10 single points on the same structures for 1099 steps of smaller fragments without spin. Its barriers differed from our DFT code's by a mean 0.004 eV (0.6% of their mean size), and by at most 0.03."], "outcome": "The top is a saddle that was converged on DFT's forces, with a negative curvature along its mode. DFT relaxations from its two sides gave the structures before and after it. Those could stop at 0.05 eV/Å, so either may be a shelf and no true minimum.", "top_above_the_reactants_eV": {"rev-vdW-DF2": 0.71, "r²SCAN+rVV10": 0.82, "optB88-vdW": 0.74, "RPBE": 0.7, "range": "0.12 eV, 16% of their mean size (0.11 eV without RPBE)"}, "reaction_energy_eV": {"rev-vdW-DF2": 0.05, "r²SCAN+rVV10": 0.07, "optB88-vdW": 0.14, "RPBE": 0.16, "range": "0.11 eV, 105% of their mean size (0.09 eV without RPBE)", "signs": "agree"}, "rates": {"about": "By transition-state theory, at kT/h over the highest in free energy of the top and the two sides, with no tunnelling, diffusion or count of equivalent paths. Where two fragments meet, a constant is per site, and is to be multiplied by both coverages. The adsorbate's atoms vibrate harmonically on a rigid slab, with imaginary modes and those under 50 cm⁻¹ raised to that, which understates the entropy of what is loosely bound.", "°C": [200, 300, 400], "forward": {"rev-vdW-DF2_zero_point_change_to_the_top_eV": -0.01, "rev-vdW-DF2_prefactor_over_the_top_at_300_°C_per_s": "3.3e+12", "log10_rate_constant_per_s": {"rev-vdW-DF2": [5.1, 6.4, 7.3], "r²SCAN+rVV10": [3.9, 5.4, 6.5], "optB88-vdW": [4.8, 6.2, 7.1], "RPBE": [5.2, 6.5, 7.4], "range": [1.3, 1.1, 0.9], "range_without_RPBE": [1.2, 1.0, 0.8]}}, "backward": {"rev-vdW-DF2_zero_point_change_to_the_top_eV": 0.01, "rev-vdW-DF2_prefactor_over_the_top_at_300_°C_per_s": "2.2e+12", "log10_rate_constant_per_s": {"rev-vdW-DF2": [5.2, 6.4, 7.3], "r²SCAN+rVV10": [4.2, 5.7, 6.6], "optB88-vdW": [5.8, 6.9, 7.7], "RPBE": [6.5, 7.5, 8.2], "range": [2.3, 1.8, 1.6], "range_without_RPBE": [1.6, 1.2, 1.1]}}}, "in_rev-vdW-DF2": {"apart": {"Al(iPr-amd)Cl*": "Al to 3 Al; C to 1 Al; N to 1 Al (×2)", "Al(iPr-amd)*": "Al to 4 Al; C to 1 Al; N to 1 Al; N to 2 Al", "Cl*": "Cl to 2 Al"}, "along_the_path": {"before": {"eV_against_the_top_on_the_structures_mesh": -0.59, "parting_Al1–Cl29_Å": 2.16, "bonded": "Al to 3 Al; C to 1 Al; N to 1 Al (×2)"}, "top": {"eV_against_the_top_on_the_structures_mesh": 0.0, "parting_Al1–Cl29_Å": 2.4, "bonded": "Al to 3 Al; C to 1 Al; N to 1 Al (×2); Cl to 1 Al"}, "after": {"eV_against_the_top_on_the_structures_mesh": -0.35, "parting_Al1–Cl29_Å": 3.74, "bonded": "Al to 3 Al; C to 1 Al; N to 1 Al (×2); Cl to 1 Al"}}, "at_the_top": {"bonds_to_the_slab_Å": {"Al1–Al(s)": [2.39, 2.92, 3.12], "C6–Al(s)": [2.09], "N7–Al(s)": [2.06], "N18–Al(s)": [2.07], "Cl29–Al(s)": [2.73]}, "own_bonds_Å": {"Al1–C6": 2.52, "C2–C6": 1.52, "Al1–N7": 1.94, "C6–N7": 1.57, "N7–C8": 1.51, "C8–C10": 1.54, "C8–C14": 1.52, "Al1–N18": 2.02, "C6–N18": 1.54, "N18–C19": 1.5, "C19–C21": 1.53, "C19–C25": 1.53, "Al1–Cl29": 2.4}, "bader_charge_e": "not given, as its basins were doubtful", "work_function_eV": {"clean": 4.24, "with_it": 3.46}, "largest_move_of_a_slab_atom_Å": 0.3, "wavenumbers_cm-1": "79i 59 71 84 93 112 123 129 142 151 187 199 205 219 234 245 255 268 290 299 306 326 334 395 404 414 422 475 510 559 569 686 705 724 830 843 894 901 911 919 934 946 1022 1034 1063 1090 1102 1116 1126 1150 1158 1296 1297 1315 1320 1341 1344 1356 1363 1364 1409 1418 1421 1428 1430 1439 1440 1443 1448 1457 2877 2914 2916 2923 2933 2935 2942 2950 2973 2983 2985 2993 2994 2999 3001 3006 3031", "structure_Å": "Al1 0.00 0.00 1.98; C2 3.67 0.24 2.93; H3 4.24 1.16 2.76; H4 4.36 -0.59 2.73; H5 3.41 0.19 4.01; C6 2.51 0.20 1.94; N7 1.61 -1.08 2.04; C8 1.86 -1.97 3.23; H9 2.95 -2.08 3.33; C10 1.30 -1.36 4.53; H11 1.66 -1.94 5.40; H12 0.20 -1.42 4.53; H13 1.60 -0.32 4.68; C14 1.27 -3.36 3.05; H15 0.19 -3.33 2.88; H16 1.74 -3.90 2.22; H17 1.45 -3.95 3.97; N18 1.50 1.35 2.06; C19 1.53 2.20 3.30; H20 1.92 1.58 4.12; C21 0.11 2.62 3.66; H22 -0.37 3.17 2.84; H23 -0.53 1.74 3.89; H24 0.10 3.26 4.55; C25 2.43 3.44 3.19; H26 2.50 3.94 4.17; H27 3.45 3.19 2.86; H28 2.00 4.17 2.48; Cl29 -1.87 -1.36 2.64; Al(s) -0.76 0.31 -0.27; Al(s) 1.40 -1.75 0.10; Al(s) 1.33 2.16 0.16; Al(s) 3.38 0.24 0.04; Al(s) -2.62 -1.75 0.05"}}, "notes": ["Whatever has over nine atoms other than H is in a wider cell than the rest. Each energy is taken against its own cell's clean slab."], "run_times": ["a search for a fragment's poses with the learned potential PET-MAD (155 atoms): 1,259 s on 16 vCPUs (AMD EPYC).", "a search for a step's saddles with the learned potential PET-MAD (155 atoms): 2,033 s on 16 vCPUs (AMD EPYC).", "rev-vdW-DF2 search for a saddle and its ends in our DFT code, with the learned potential PET-MAD choosing the steps (155 atoms): 2,571 s on 16 vCPUs (Intel Xeon).", "rev-vdW-DF2 relaxation of a slab in our DFT code (126 atoms): 69 s on 16 vCPUs (Intel Xeon).", "rev-vdW-DF2 single point on a slab in our DFT code, with a search for lower electronic states, 3 runs (126 to 155 atoms): 41 to 1,895 s each on 16 vCPUs (AMD EPYC, Intel Xeon).", "r²SCAN+rVV10 single point on a slab in our DFT code, with a search for lower electronic states, 2 runs (126 to 155 atoms): 311 to 567 s each on 16 vCPUs (Intel Xeon).", "optB88-vdW single point on a slab in our DFT code, with a search for lower electronic states, 2 runs (126 to 155 atoms): 210 to 259 s each on 16 vCPUs (Intel Xeon).", "RPBE single point on a slab in our DFT code, with a search for lower electronic states, 2 runs (126 to 155 atoms): 80 to 196 s each on 16 vCPUs (Intel Xeon).", "searches for saddles and their ends with a learned potential, and not DFT (155 atoms): 29 s on one shared H100.", "rev-vdW-DF2 force constants of an adsorbate by finite differences in our DFT code, 5 runs (155 atoms): 948 to 1,981 s each on 16 vCPUs (AMD EPYC, Intel Xeon)."]}